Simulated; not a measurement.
{"formula": "GeOF2", "space_group": "Pnna", "property": "band gap", "method": {"name": "HSE06, without phonons or spin–orbit coupling, but for the values that name the coupling", "program": "dft"}, "caution": "The crystal's structure or ground state is in some doubt; see the notes after the results.", "values": {"band_gap_eV": 6.19, "gap_type": "direct", "valence_top_at": "Γ", "conduction_bottom_at": "Γ", "least_direct_gap_eV": 6.19, "band_gap_with_spin_orbit_eV": 6.19}, "structure": {"cell": {"a": 4.256, "b": 4.55, "c": 11.732}, "sites": [["Ge", "4c", 0.25, 0, 0.1655], ["O", "4d", 0.0433, 0.25, 0.25], ["F", "8e", -0.0048, 0.6994, 0.4148]], "relaxed_in": "r²SCAN+rVV10", "starting_structure": "a calculated one from the Alexandria database"}, "ground_state": {"method": "r²SCAN+rVV10", "program": "dft", "energy_above_hull_meV_per_atom": 91, "band_gap_eV": 4.82, "magnetic_order": "none"}, "notes_on_the_results": {"notes": ["Spin–orbit coupling doesn't change the gap in r²SCAN on this structure, and so is taken not to change HSE06's.", "The remaining notes are on the crystal's structure and ground state.", "Another structure of this formula, one from our own calculations in space group P2_1/c, whose strongest bonds, judged by their lengths, form layers, lies 82 meV per atom below the crystal."], "on_the_method": {"known_error": "In our tests on 19 crystals other than halides to which it gave over 6 eV, HSE06 missed the measured gap, mostly an edge of absorption, by 0.65 eV on average, and was usually too narrow."}}, "run_times": {"this_property": ["HSE06 single point with band energies (16 atoms, 24 k-points, bands at 6 k-points): 17 s on 16 vCPUs (AMD EPYC).", "r²SCAN single point, 2 runs (16 atoms): 8 s (36 k-points) and 16 s (160 k-points) on 4 vCPUs (AMD EPYC).", "r²SCAN single point with band energies (16 atoms, 36 k-points, bands at 84 k-points): 9 s on 16 vCPUs (AMD EPYC).", "r²SCAN single point with band energies (16 atoms, 36 k-points, bands at 4 k-points): 8 s on 4 vCPUs (AMD EPYC).", "r²SCAN+SOC single point with band energies (16 atoms, 36 k-points, with a search for the band edges over many further k-points): 11 s on 16 vCPUs (AMD EPYC).", "Together these used 12 vCPU-minutes.", "Of these, the runs added for a study of the band edges with spin–orbit coupling (methods run: r²SCAN, r²SCAN+SOC) used 7.5 vCPU-minutes.", "A calculation may also rest on runs that weren't added for it."]}}